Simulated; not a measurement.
{"series": "Permittivity and gap: perovskite SrTiO₃ with 1 Mg for Ti in 4 formula units, made neutral, in the lowest arrangement found, stress-free", "what_changes": "what makes it neutral", "about": "These values are gathered from the members' own records, and the series may have further members that aren't given here. A pair of members is compared in the methods that have both. The methods disagree on it if two put it in opposite orders, each by more than any stated margin, and it's otherwise too close to tell if one is within that margin. Signs are counted likewise. A percentage is null where the mean size is within the margin. Agreement between methods doesn't show that they're right.", "quantities": [{"quantity": "1000 over the mean static permittivity"}, {"quantity": "the permittivity between fields of ±1 MV/cm along the most polarisable axis", "methods_and_checks": ["DFT in VASP at 0 K, in small ordered cells, from structures that the learned potential PET-MAD proposed. Each functional has its own relaxations. Of the checks against measurements that bear on such cells, r²SCAN+rVV10 passed none and missed 1, as the members' records say. A doped cell is one arrangement in one shape of cell, either of which can decide the sign of a change."]}, {"quantity": "the gap, in eV", "methods_and_checks": ["DFT in VASP at 0 K, in small ordered cells, from structures that the learned potential PET-MAD proposed. Each functional has its own relaxations, but for the hybrids and any G₀W₀, which are on the r²SCAN+rVV10 structures. Of the checks against measurements that bear on such cells, HSE06 passed 1 and missed none, as the members' records say. A doped cell is one arrangement in one shape of cell, either of which can decide the sign of a change."], "agreement": {"margin": 0.02, "all methods": {"on_each_pair's_order": {"agree": 6, "disagree": 4}}, "LDA against r²SCAN+rVV10": {"on_each_pair's_order": {"agree": 8, "disagree": 2}, "mean_difference": -0.408, "mean_absolute_difference_as_percent_of_the_mean_size": 17.7}, "HSE06 against r²SCAN+rVV10": {"on_each_pair's_order": {"agree": 9, "disagree": 1}, "mean_difference": 1.11, "mean_absolute_difference_as_percent_of_the_mean_size": 48.1}, "dielectric-dependent hybrid against r²SCAN+rVV10": {"on_each_pair's_order": {"agree": 9, "disagree": 0, "too_close_to_tell": 1}, "mean_difference": 1.33, "mean_absolute_difference_as_percent_of_the_mean_size": 57.8}}}]}